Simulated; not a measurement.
{"material": "amorphous SiO₂/largely crystalline HfO₂ with an oxide layer of 75% Al and 25% Nb", "family": "dipole layers between amorphous silica and largely crystalline hafnia", "design": {"dopant": "Nb", "codopant": "Al", "share": 75}, "added_cations_1e14_per_cm2": {"Al": 5.44, "Nb": 1.81}, "method": "Learned potentials made this structure. NEP89 quenched the two films, and PET-MAD relaxed them, and then, with every mass set to 25 u, melted the middle of the stack at 5000 K, held it at 3200 K for 4.5 ps, cooled it to 1400 K in 9 ps and then to 100 K, and relaxed it. r²SCAN at 500 eV (PAW, Γ point, dipole correction) then relaxed it for up to 12 steps, towards 0.12 eV/Å. Atoms tagged 0 stayed where the potentials put them, and those tagged 2 moved as one body. The undoped stacks' and crystalline oxides' values were calculated beforehand in the DFT code, with the same PAW files. A threshold shift is the vacuum step of a blank, which is the same stack with a layer of HfO₂, less this stack's.", "check_against_measurements": "This method missed its check: for six elements, differences between mean shifts were 0.32 V off, where 0.25 was allowed and predicting no change gives 0.44. That supports a large change's direction, and not its size. The other quantities are unchecked. Measured with Al alone, in other stacks: +40 mV for each 10¹⁴/cm² (Suarez-Segovia et al., IEEE Electron Device Letters), and +0.12 V for 0.56 nm of its oxide (Zheng et al., IEEE Transactions on Electron Devices, 2022). No measured shift was compared for Nb.", "limits": "There is no silicon channel, gate metal or fixed charge, and the layer was put at the interface by hand. The potentials have no explicit long-range electrostatics. PET-MAD's energies favour large dipoles more than r²SCAN's do, so it probably exaggerates differences between layers. The slab's free faces can set its gap. The melt's height is fixed by an assumed volume for each oxide, which the added thickness mostly repeats.", "note": "This is one small glass. Its step scatters from glass to glass by 0.6 to 1.2 V, depending on the layer, so only the mean of many is a prediction. A state's shares are as the DFT code divides it among the atoms, and another division would give other shares.", "zero_of_the_shifts": "The blank only adds HfO₂ to HfO₂, which should shift nothing, yet its vacuum step lies 0.26 ± 0.05 V from that of the stack with no layer, for an unknown cause. So the zero of these shifts is unsure by about that much, and those from the blank were mostly more negative than the measured ones.", "threshold_shift_of_all_cells_V": {"mean": 0.291, "standard_error": 0.074, "cells": 128, "mean_from_the_stack_with_no_layer": 0.556}, "r2SCAN": {"vacuum_step_hafnia_less_silica_eV": -2.114, "slab_gap_eV": 3.56, "highest_filled_state_shares": {"Si": 0.03, "O": 0.95, "Hf": 0.0, "Al": 0.02, "Nb": 0.0}, "lowest_empty_state_shares": {"Si": 0.0, "O": 0.33, "Hf": 0.04, "Al": 0.01, "Nb": 0.61}, "threshold_shift_V": 0.509, "largest_force_left_eV_per_angstrom": 0.078, "dopants": {"Al": {"effective_coordination_number": 4.02, "oxygen_bond_angstrom": 1.772, "share_of_its_oxygens_on_Si": 0.48, "share_of_its_oxygens_on_Hf": 0.52}, "Nb": {"effective_coordination_number": 4.24, "oxygen_bond_angstrom": 1.907, "share_of_its_oxygens_on_Si": 0.2, "share_of_its_oxygens_on_Hf": 0.6}}, "Si_O_Si_bridges": 41, "oxygens_on_one_Si": 14, "O_O_bonds": 0}, "structure_from_the_learned_potentials": {"cell_angstrom": [10.5, 10.5, 29.0], "elements": "Si Si O O Si O O Si O Si Si Si O O O O Si Si O O O O Si O O O O O Si O Si O O O O O Si O Si O Si O O O O O O O O O Si O Si Si Si Si O Si O O O O O Si Si O O O O O O Si O Hf O Hf O O O O O O O O O Hf O Hf Hf O O O O O O Hf Hf O Hf Hf O O O O O O Hf Hf O Hf Hf Hf O O Hf O Hf O O Hf O Hf O O Hf Hf O Hf O O O O O O Hf O O O O Hf O Hf O O O Al O O Al O O O Nb O O O O O Al Al O O Nb Al Al O", "tags": "0110000100011010001011010101101001010110101110000001011100011110110101012221211111212112122112121111211222211121222122222222121122211122112211111111111111111111111111", "positions_angstrom": [[4.136, 7.156, 6.425], [7.508, 9.709, 12.303], [7.688, 2.346, 11.096], [8.192, 3.64, 8.744], [0.783, 10.255, 6.077], [3.46, 0.611, 9.11], [5.888, 6.121, 8.644], [4.033, 5.326, 12.491], [10.328, 5.417, 8.022], [1.398, 2.364, 6.571], [1.23, 7.497, 5.996], [5.291, 7.91, 13.747], [8.264, 9.235, 10.991], [1.045, 3.868, 6.147], [2.772, 2.744, 10.327], [9.166, 0.664, 8.942], [3.33, 0.616, 7.502], [4.938, 7.411, 9.041], [1.544, 1.104, 16.506], [4.761, 0.127, 6.963], [4.21, 4.373, 13.815], [4.854, 6.691, 12.828], [5.347, 4.935, 7.622], [2.213, 8.431, 11.895], [4.253, 4.158, 8.531], [7.613, 6.746, 11.358], [7.31, 9.97, 7.178], [1.399, 6.686, 9.946], [8.88, 7.721, 10.978], [4.71, 5.647, 6.306], [8.677, 3.353, 10.28], [0.608, 2.029, 7.952], [0.932, 1.259, 5.442], [1.115, 0.617, 10.168], [3.703, 7.352, 7.984], [4.561, 4.554, 11.16], [5.804, 9.42, 7.247], [5.317, 2.299, 10.181], [7.897, 5.409, 12.255], [8.168, 1.87, 6.797], [0.027, 1.452, 9.34], [9.794, 10.191, 6.674], [8.262, 10.35, 13.591], [6.331, 0.255, 11.841], [2.569, 5.838, 12.066], [0.265, 6.257, 5.553], [1.03, 7.616, 7.626], [5.348, 8.243, 6.179], [2.071, 10.156, 7.096], [5.714, 8.797, 8.75], [7.937, 3.423, 7.17], [10.133, 2.695, 10.263], [8.584, 0.428, 7.421], [2.659, 1.097, 10.436], [4.182, 3.483, 10.019], [2.522, 7.13, 11.042], [6.418, 3.913, 6.993], [10.377, 4.962, 6.46], [2.784, 7.264, 5.569], [4.061, 7.323, 10.402], [9.901, 7.681, 12.212], [8.878, 4.631, 11.228], [5.508, 2.196, 12.889], [0.256, 6.779, 8.791], [6.204, 1.858, 11.439], [6.616, 8.607, 13.094], [2.973, 2.084, 6.873], [9.461, 7.447, 9.495], [0.846, 8.879, 5.226], [9.94, 2.218, 14.887], [8.918, 4.305, 6.215], [1.599, 6.637, 15.788], [3.546, 0.348, 23.71], [10.166, 7.346, 22.246], [6.032, 2.096, 21.946], [7.532, 1.953, 19.742], [6.03, 5.596, 21.953], [4.364, 1.049, 15.356], [9.97, 2.492, 17.684], [9.702, 5.751, 18.126], [2.322, 3.739, 18.996], [10.271, 9.131, 18.457], [0.781, 9.094, 21.954], [6.728, 10.158, 15.759], [0.778, 5.597, 21.959], [0.583, 7.236, 18.337], [5.81, 0.871, 19.739], [2.253, 2.097, 23.338], [8.405, 5.578, 19.691], [8.794, 3.845, 23.715], [8.755, 2.102, 21.75], [4.742, 9.06, 17.727], [9.155, 0.532, 19.745], [3.508, 2.103, 21.754], [7.377, 3.893, 19.654], [10.166, 3.846, 22.243], [3.336, 2.145, 19.618], [1.889, 6.418, 19.466], [0.456, 4.117, 18.314], [5.794, 0.191, 17.646], [6.031, 9.095, 21.951], [7.21, 6.407, 17.544], [5.985, 4.635, 15.516], [3.506, 9.094, 21.757], [3.544, 3.846, 23.712], [8.752, 5.595, 21.758], [2.252, 5.595, 23.343], [0.201, 0.594, 18.121], [4.573, 3.757, 20.149], [5.85, 7.602, 18.468], [2.252, 9.094, 23.341], [8.64, 8.949, 19.695], [8.794, 0.349, 23.705], [8.793, 7.346, 23.716], [7.501, 9.094, 23.339], [9.875, 7.321, 20.139], [10.169, 0.346, 22.238], [6.353, 3.845, 23.764], [3.503, 5.595, 21.756], [7.503, 2.097, 23.335], [3.543, 7.345, 23.711], [4.919, 0.347, 22.24], [6.356, 0.348, 23.764], [1.103, 3.844, 23.77], [7.484, 6.158, 15.639], [7.501, 5.595, 23.341], [4.477, 5.817, 17.729], [3.594, 5.49, 19.624], [1.106, 0.347, 23.764], [1.103, 7.348, 23.774], [6.353, 7.346, 23.767], [9.632, 0.039, 16.126], [4.089, 1.482, 17.899], [1.648, 1.054, 19.353], [4.915, 3.846, 22.239], [8.755, 9.092, 21.756], [1.349, 5.468, 16.934], [7.42, 1.706, 17.693], [0.781, 2.098, 21.951], [4.916, 7.344, 22.24], [8.487, 4.312, 16.083], [5.724, 0.477, 14.174], [7.345, 7.32, 19.945], [10.074, 4.105, 20.085], [7.18, 9.309, 18.376], [0.47, 0.746, 15.081], [6.708, 4.5, 12.749], [5.836, 7.269, 15.15], [8.376, 9.63, 15.264], [8.558, 5.836, 13.702], [3.142, 6.457, 15.265], [8.726, 7.892, 15.164], [4.173, 5.07, 15.969], [0.678, 6.54, 14.519], [6.942, 2.262, 14.885], [3.205, 0.527, 11.816], [1.415, 7.973, 16.671], [4.734, 7.098, 20.061], [2.626, 9.763, 12.904], [3.176, 1.74, 16.404], [4.309, 9.256, 13.787], [1.397, 10.376, 13.959], [8.511, 2.52, 16.033], [5.909, 3.584, 13.974], [9.761, 7.141, 13.834], [3.281, 3.506, 16.235]]}, "structure_after_r2SCAN": {"cell_angstrom": [10.5, 10.5, 29.0], "elements": "Si Si O O Si O O Si O Si Si Si O O O O Si Si O O O O Si O O O O O Si O Si O O O O O Si O Si O Si O O O O O O O O O Si O Si Si Si Si O Si O O O O O Si Si O O O O O O Si O Hf O Hf O O O O O O O O O Hf O Hf Hf O O O O O O Hf Hf O Hf Hf O O O O O O Hf Hf O Hf Hf Hf O O Hf O Hf O O Hf O Hf O O Hf Hf O Hf O O O O O O Hf O O O O Hf O Hf O O O Al O O Al O O O Nb O O O O O Al Al O O Nb Al Al O", "tags": "0110000100011010001011010101101001010110101110000001011100011110110101012221211111212112122112121111211222211121222122222222121122211122112211111111111111111111111111", "positions_angstrom": [[4.136, 7.156, 6.425], [7.485, 9.829, 12.158], [7.718, 2.429, 11.096], [8.192, 3.64, 8.744], [0.783, 10.255, 6.077], [3.46, 0.611, 9.11], [5.888, 6.121, 8.644], [4.074, 5.444, 12.42], [10.328, 5.417, 8.022], [1.398, 2.364, 6.571], [1.23, 7.497, 5.996], [5.292, 8.028, 13.679], [8.142, 9.328, 10.804], [1.045, 3.868, 6.147], [2.77, 2.775, 10.318], [9.166, 0.664, 8.942], [3.33, 0.616, 7.502], [4.938, 7.411, 9.041], [1.583, 1.369, 16.276], [4.761, 0.127, 6.963], [4.253, 4.496, 13.741], [4.937, 6.789, 12.752], [5.347, 4.935, 7.622], [2.19, 8.516, 11.834], [4.253, 4.158, 8.531], [7.59, 6.84, 11.219], [7.31, 9.97, 7.178], [1.365, 6.69, 9.968], [8.824, 7.848, 10.834], [4.71, 5.647, 6.306], [8.714, 3.417, 10.267], [0.608, 2.029, 7.952], [0.932, 1.259, 5.442], [1.116, 0.645, 10.185], [3.703, 7.352, 7.984], [4.547, 4.624, 11.109], [5.804, 9.42, 7.247], [5.336, 2.372, 10.106], [7.91, 5.537, 12.143], [8.168, 1.87, 6.797], [0.022, 1.464, 9.34], [9.794, 10.191, 6.674], [8.291, 10.503, 13.386], [6.28, 0.358, 11.73], [2.59, 5.941, 12.079], [0.265, 6.257, 5.553], [1.03, 7.616, 7.626], [5.348, 8.243, 6.179], [2.071, 10.156, 7.096], [5.714, 8.797, 8.75], [7.937, 3.423, 7.17], [10.15, 2.722, 10.259], [8.584, 0.428, 7.421], [2.662, 1.131, 10.416], [4.169, 3.52, 10.004], [2.501, 7.193, 11.019], [6.418, 3.913, 6.993], [10.377, 4.962, 6.46], [2.784, 7.264, 5.569], [4.041, 7.357, 10.389], [9.836, 7.906, 12.071], [8.925, 4.732, 11.17], [5.512, 2.327, 12.798], [0.256, 6.779, 8.791], [6.218, 1.966, 11.364], [6.595, 8.771, 13.021], [2.973, 2.084, 6.873], [9.45, 7.514, 9.392], [0.846, 8.879, 5.226], [10.02, 2.487, 14.625], [8.918, 4.305, 6.215], [1.659, 6.908, 15.51], [3.605, 0.756, 23.426], [10.225, 7.753, 21.963], [6.091, 2.504, 21.663], [7.586, 2.323, 19.5], [6.089, 6.003, 21.67], [4.418, 1.266, 15.226], [10.053, 2.825, 17.441], [9.807, 6.133, 17.819], [2.351, 4.178, 18.812], [10.344, 9.511, 18.179], [0.84, 9.502, 21.67], [6.741, 10.367, 15.555], [0.837, 6.004, 21.676], [0.663, 7.635, 18.049], [5.877, 1.216, 19.513], [2.312, 2.504, 23.055], [8.453, 5.972, 19.374], [8.853, 4.252, 23.431], [8.814, 2.509, 21.467], [4.77, 9.408, 17.533], [9.231, 0.898, 19.517], [3.567, 2.511, 21.471], [7.457, 4.256, 19.401], [10.224, 4.254, 21.96], [3.393, 2.58, 19.371], [1.998, 6.95, 19.213], [0.508, 4.477, 18.04], [5.816, 0.527, 17.413], [6.09, 9.503, 21.667], [7.298, 6.617, 17.44], [6.032, 4.839, 15.392], [3.565, 9.502, 21.474], [3.603, 4.253, 23.429], [8.811, 6.003, 21.474], [2.311, 6.002, 23.059], [0.282, 0.966, 17.931], [4.646, 4.166, 19.871], [5.922, 7.946, 18.221], [2.311, 9.502, 23.058], [8.698, 9.324, 19.42], [8.854, 0.756, 23.421], [8.852, 7.754, 23.433], [7.56, 9.502, 23.055], [9.929, 7.701, 19.844], [10.228, 0.754, 21.954], [6.412, 4.252, 23.48], [3.562, 6.003, 21.473], [7.562, 2.504, 23.051], [3.602, 7.753, 23.428], [4.978, 0.754, 21.956], [6.414, 0.756, 23.48], [1.162, 4.252, 23.486], [7.55, 6.331, 15.526], [7.56, 6.002, 23.058], [4.542, 6.167, 17.495], [3.632, 5.906, 19.361], [1.165, 0.755, 23.481], [1.162, 7.756, 23.49], [6.412, 7.754, 23.483], [9.588, 0.391, 15.906], [4.122, 1.798, 17.706], [1.708, 1.466, 19.137], [4.974, 4.253, 21.955], [8.814, 9.5, 21.472], [1.512, 5.781, 16.708], [7.505, 1.999, 17.474], [0.84, 2.505, 21.667], [4.975, 7.751, 21.957], [8.559, 4.541, 15.904], [5.679, 0.569, 13.992], [7.402, 7.712, 19.718], [10.129, 4.514, 19.799], [7.242, 9.64, 18.094], [0.485, 0.99, 14.872], [6.725, 4.627, 12.632], [5.845, 7.432, 15.098], [8.394, 9.868, 15.083], [8.54, 6.054, 13.573], [3.2, 6.713, 14.976], [8.758, 8.126, 15.033], [4.213, 5.341, 15.782], [0.669, 6.702, 14.307], [7.018, 2.457, 14.732], [3.256, 0.602, 11.796], [1.444, 8.287, 16.316], [4.803, 7.497, 19.8], [2.612, 9.844, 12.834], [3.212, 2.012, 16.209], [4.286, 9.358, 13.718], [1.366, 10.498, 13.827], [8.599, 2.734, 15.798], [5.955, 3.723, 13.879], [9.747, 7.36, 13.687], [3.326, 3.778, 16.107]]}, "run_times": ["melt and quench of 2 cells with the learned potential PET-MAD, 64 runs (166 atoms): 2,433 to 7,485 s each on 4 vCPUs (AMD EPYC, Intel Xeon).", "r²SCAN relaxation, 128 runs (166 atoms): 93 to 1,123 s each on 16 vCPUs (AMD EPYC, Intel Xeon).", "HSE06 single point, 4 runs (166 atoms): 483 to 681 s each on 16 vCPUs (AMD EPYC)."]}